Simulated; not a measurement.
{"formula": "RbK2CrH6", "space_group": "Fm-3m", "property": "relaxed structure and formation energy", "method": {"name": "r²SCAN", "program": "dft", "known_error": "On compounds other than oxides and halides in our tests, it missed measured formation enthalpies by 0.06 eV per atom and volumes by 1.6% on average. Its competing phases and elements may have used any of our builds. Put on one zero, their energies agreed within 0.13 meV per atom in nine of ten, but about one magnetic run in fifty ended in another state."}, "notes": ["A learned potential took the relaxation's first steps, and DFT finished it. No distortion of lower symmetry was looked for, except any that an order of spins or orbitals brings, so the crystal may be unstable against one.", "The hull is built from a list of measured and predicted phases of these elements, in the same method. Most of those were relaxed by a learned potential and then loosely by DFT, which in a few left the potential's cell as it was.", "In our tests the cohesive energies of 22 transition metals missed by 0.4 eV per atom on average, and a compound carries its elements' errors in proportion.", "The formation energy leaves out zero-point energy, which matters with so much hydrogen.", "The formation energy is relative to bcc Rb, bcc K, antiferromagnetic bcc Cr and H₂ molecules.", "Our list of phases has no other structure of this formula, so none was compared.", "Its gap is called direct or indirect in the zone of the magnetic cell, which is twice as large as the crystal's primitive cell and folds its bands.", "r²SCAN can choose the wrong magnetic order, or give one to a crystal that really has none."], "caution": "Some of these results are doubtful; see the notes after them.", "values": {"formation_energy_eV_per_atom": -0.266, "energy_above_hull_meV_per_atom": 32, "cohesive_energy_eV_per_atom": 2.26, "band_gap_eV": 3.14, "gap_is_direct": true, "least_direct_gap_eV": 3.14, "density_g_per_cm3": 2.26, "volume_Å3_per_atom": 16.28, "magnetic_order": "antiferromagnetic", "kind_of_order_is_decided_in_this_method": true, "net_moment_μB_per_formula_unit": 0.0, "dimensions_of_bonding": 3, "is_polar": false, "nearest_neighbours_Å": {"Cr–H": 1.73, "Rb–H": 2.6, "K–H": 3.1}, "neighbours": {"Rb": "6 H at 2.60 Å [RbH₆ octahedron]", "K": "12 H at 3.10 Å [distorted KH₁₂ cuboctahedron]", "Cr": "6 H at 1.73 Å [CrH₆ octahedron]", "H": "1 Cr at 1.73 Å, 1 Rb at 2.60 Å and 4 K at 3.10 Å"}, "shortest_distances_of_other_pairs_Å": {"Rb–K": 3.75, "K–Cr": 3.75}, "lowest_mixture_of_other_formulas": [{"formula": "K3CrH6", "space_group": "Fm-3m", "share_of_atoms": 0.5, "formation_energy_eV_per_atom": -0.296, "structure_is_from": "Alexandria"}, {"formula": "Rb2KCrH6", "space_group": "Fm-3m", "share_of_atoms": 0.5, "formation_energy_eV_per_atom": -0.299, "structure_is_from": "OQMD"}], "energy_above_that_mixture_meV_per_atom": 32}, "structure": {"cell": {"a": 8.668}, "sites": [["Rb", "4a", 0, 0, 0], ["K", "8c", 0.25, 0.25, 0.25], ["Cr", "4b", 0.5, 0.5, 0.5], ["H", "24e", 0.3004, 0, 0]], "relaxed_in": "r²SCAN", "before_relaxation": {"source": "a calculated one from the Alexandria database", "space_group": "Fm-3m", "cell": {"a": 8.655}, "sites": [["Rb", "4a", 0, 0, 0], ["K", "8c", 0.25, 0.25, 0.25], ["Cr", "4b", 0.5, 0.5, 0.5], ["H", "24e", 0.3, 0, 0]]}}, "notes_on_the_results": {"notes": ["Without a U, the gap in r²SCAN of a compound with moments on an open d shell can be several times too narrow."]}, "run_times": {"relaxation_and_ground_state": ["The learned potential PET-OMat, first guess at the structure, which DFT may not use (10 atoms): 9 s on 4 vCPUs (AMD EPYC).", "r²SCAN single point, 6 runs: from 7 s (10 atoms, 4×4×4 k-mesh, spin-polarised, light settings) to 14 s (20 atoms, 32 k-points, spin-polarised, light settings) on 4 vCPUs (Intel Xeon), summing to 59 s.", "r²SCAN single point (20 atoms, 108 k-points, spin-polarised): 11 s on 16 vCPUs (Intel Xeon).", "r²SCAN relaxation (10 atoms, 4×4×4 k-mesh, spin-polarised, 4 steps): 11 s on 4 vCPUs (Intel Xeon).", "r²SCAN single point with band energies, 2 runs (20 atoms, 108 k-points, spin-polarised): 9 s (bands at 39 k-points) and 9 s (bands at 19 k-points) on 16 vCPUs (Intel Xeon).", "Together these used 13 vCPU-minutes."]}}